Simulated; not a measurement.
{"formula": "Au5AlBi", "space_group": "P4/mmm", "property": "optical response and colour of a metal", "method": {"name": "r²SCAN", "program": "dft", "known_error": "In our tests on 21 metals, its reflectance near 633 nm missed the measured one by 4 percentage points in the median, but by 19 to 28 in copper, TiN and AuAl₂, and in an earlier test by 38 in VN."}, "notes": ["The spectrum is that of independent particles, without local fields or spin–orbit coupling. The free electrons' damping isn't calculated, but taken as 0.1 eV. The transitions between bands are smeared by 0.1 eV, and their lifetimes, which would smooth peaks and dips, are left out.", "A reflectance is a flat surface's at normal incidence, and the colour is that of its mirror reflection in daylight. They and ε are means over polarisations. The film is free-standing and has that mean ε, and the sunlight is AM1.5G. The sphere is far smaller than the wavelength, and a value for a range is a mean over photon energy.", "r²SCAN puts the filled d bands of Au too high, so any transitions from them begin too low, in a true metal by some tenths of an eV.", "The lowest plasmon is taken as the first energy at which ε₁ rises through zero with an ε₂ under 2, or under 5 if that zero is sharp."], "values": {"unscreened_plasma_energy_of_free_electrons_eV": 6.38, "least_unscreened_plasma_energy_over_polarisations_eV": 5.8, "polarisation_of_plasmon_and_onset": "across c", "lowest_plasmon_eV": null, "interband_onset_eV": null, "reflectance_percent": {"450 nm": 64, "550 nm": 73, "633 nm": 78, "650 nm": 78}, "permittivity_at_633_nm": {"ε1": -19, "ε2": 14}, "interband_ε2": {"0.5 eV": 122, "0.75 eV": 84, "1 eV": 60, "1.25 eV": 30, "1.5 eV": 21, "2 eV": 12, "3 eV": 8.2, "5 eV": 5.5}, "plasmonic_quality_−ε1/ε2_at_633_nm": 1.4, "colour_CIELAB": {"L*": 89, "a*": 2, "b*": 8, "C*": 8}, "sunlight_absorbed_by_an_opaque_piece_percent": 22, "daylight_through_a_10_nm_film_percent": 30, "width_of_hyperbolic_range_eV": 0.0, "absorption_of_a_small_sphere_in_water_um2_per_um3": {"400 to 700 nm": 19, "700 to 1350 nm": 2.3}, "mean_interband_ε2_from_800_to_2500_nm": 58}, "structure": {"cell": {"a": 4.061, "c": 8.505}, "sites": [["Au", "1a", 0, 0, 0], ["Au", "4i", 0, 0.5, 0.2345], ["Al", "1c", 0.5, 0.5, 0], ["Bi", "1b", 0, 0, 0.5]], "relaxed_in": "r²SCAN", "starting_structure": "a calculated one from the Alexandria database"}, "ground_state": {"method": "r²SCAN", "program": "dft", "energy_above_hull_meV_per_atom": 101, "magnetic_order": "none"}, "notes_on_the_results": {"notes": ["The free electrons' plasma energy is 6.38 eV (6.7 across c and 5.8 along c). The plasmon is given for light polarised across c, where the crystal conducts best. That polarisation's ε₁ first rises through zero at 8.94 eV, but with an ε₂ of 2.6 that is too damped to count as a plasmon. With such a loss a zero counts only if its width is under a fifth of its energy, and this one's width is 5.93 eV. That polarisation has no plasmon up to 22 eV.", "For light polarised across c, the ε₂ of the transitions between bands is already over 1 at 0.3 eV, the lowest energy that is looked at, so no onset is given.", "At 633 nm, depending on the polarisation, it reflects 77% across c and 82% along c, a contrast of 6 points by the unrounded values.", "The absorption of a small sphere of it in water has no strong, clear peak between 0.5 and 5 eV, but rises to 92 μm² per μm³ by 5 eV. The sphere's plasmon needs ε₁ near −3.5 and a small ε₂."]}, "run_times": {"this_property": ["r²SCAN single point with independent-particle optics (7 atoms, 432 k-points, 100 bands, k·p interpolation between the k-points): 2.2 min on 4 vCPUs (Intel Xeon)."]}}